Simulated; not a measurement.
{"formula": "La2RuAgIn", "space_group": "P2_1/m", "property": "electric field gradients and quadrupole couplings", "method": {"name": "r²SCAN", "program": "dft", "known_error": "In our tests on 74 crystals, 83 quadrupole couplings of various elements lay typically 10% from the measured ones, and within 25% four times in five, though small ones can be far off."}, "notes": ["The gradients are for atoms at rest. Vzz is the tensor's principal value of largest size. A coupling is the size of eQVzz/h, for the isotope's tabulated quadrupole moment Q (Stone, IAEA, INDC(NDS)-0833, 2021). A site's number counts its element's sites in the structure's order.", "Spin–orbit coupling is left out, which can move the gradients at and beside In. In our tests it moved some heavy elements' by next to nothing, and Bi's in Bi₂Se₃ by over half."], "caution": "Some of these results are doubtful; see the notes after them.", "structure": {"cell": {"a": 7.954, "b": 4.176, "c": 8.378, "beta": 109.69}, "sites": [["La", "2e", 0.0345, 0.25, 0.2384], ["La", "2e", 0.6523, 0.25, 0.382], ["Ru", "2e", 0.1127, 0.25, 0.6301], ["Ag", "2e", 0.6702, 0.25, 0.8082], ["In", "2e", 0.3397, 0.25, 0.9555]], "relaxed_in": "r²SCAN", "starting_structure": "a calculated one from the Alexandria database"}, "values": {"sites": {"La1": {"Vzz_1e21_V_per_m2": -4.48, "asymmetry": 0.74, "isotope": "139La", "quadrupole_coupling_size_MHz": 22.3, "highest_NQR_line_MHz": 4.5}, "La2": {"Vzz_1e21_V_per_m2": -5.33, "asymmetry": 0.63, "isotope": "139La", "quadrupole_coupling_size_MHz": 26.5, "highest_NQR_line_MHz": 5.45}, "Ru": {"Vzz_1e21_V_per_m2": -16.1, "asymmetry": 0.15, "isotope": "101Ru", "quadrupole_coupling_size_MHz": 179, "highest_NQR_line_MHz": 53.5}, "Ag": {"Vzz_1e21_V_per_m2": 7.9, "asymmetry": 0.82}, "In": {"Vzz_1e21_V_per_m2": -17.5, "asymmetry": 0.08, "Vzz_axis": "towards a neighbouring Ru", "isotope": "115In", "quadrupole_coupling_size_MHz": 328, "highest_NQR_line_MHz": 54.6}}}, "ground_state": {"method": "r²SCAN", "program": "dft", "energy_above_hull_meV_per_atom": 44, "magnetic_order": "none"}, "notes_on_the_results": {"notes": ["By Löwdin's projections, In's p orbital along the axis of Vzz holds 0.85 electrons, and the two across it 0.71 each on average. These counts move charge from anions to cations, so they compare only between sites with like neighbours, and to about 0.03 electron. In our tests an imbalance of under 0.2 electron followed the gradient poorly.", "At La1, La2, Ru and Ag, a coarser mesh of k-points may change the gradient by up to a quarter, or by 0.04 × 10²¹ V/m² where it is small.", "Where the asymmetry is near 1, Vzz's sign and axis say little."]}, "run_times": {"this_property": ["r²SCAN single point with electric field gradients, 2 runs (10 atoms): 26 s (704 k-points) and 54 s (1,536 k-points) on 16 vCPUs (AMD EPYC).", "r²SCAN single point (10 atoms, 360 k-points): 27 s on 16 vCPUs (AMD EPYC).", "Together these used 29 vCPU-minutes."]}}